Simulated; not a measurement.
{"series": "Ions by the loss of Cl from POₙCl, in the gas", "what_changes": "the number of O ligands, n", "about": "These values are gathered from the members' own records, and the series may have further members that aren't given here. A pair of members is compared in the methods that have both. The methods disagree on it if two put it in opposite orders, each by more than any stated margin, and it's otherwise too close to tell if one is within that margin. Signs are counted likewise. A percentage is null where the mean size is within the margin. Agreement between methods doesn't show that they're right.", "quantities": [{"quantity": "the threshold at 0 K of dissociative attachment, with the electron on what is lost, in eV", "methods_and_checks": ["A threshold is the least energy that an electron has to bring for the parts at rest, with no barrier or resonance calculated, and a negative one means that the step gives out energy. Single points in PySCF, in a triple-zeta basis with diffuse functions (quadruple zeta for CCSD(T)), on ωB97X-D3(BJ) structures, with a shared spin–orbit shift and, unless the value is vertical, zero-point energy. A member may never have been made. Each ion has the lowest form that any start reached. Other isomers weren't searched for, and may lie lower. Thresholds of attachment aren't checked against measurements."], "members": [{"member": "e⁻ + PCl → P + Cl⁻", "ωB97M-V": -0.15, "PBE0-D3(BJ)": -0.05, "r²SCAN-D4": -0.07, "B2GP-PLYP-D3(BJ)": -0.24, "CCSD(T)": -0.33}, {"member": "e⁻ + POCl → PO + Cl⁻", "ωB97M-V": 0.24, "PBE0-D3(BJ)": 0.28, "r²SCAN-D4": 0.27, "B2GP-PLYP-D3(BJ)": 0.15, "CCSD(T)": 0.17}, {"member": "e⁻ + PO2Cl → PO2 + Cl⁻", "ωB97M-V": -0.09, "PBE0-D3(BJ)": -0.04, "r²SCAN-D4": -0.14, "B2GP-PLYP-D3(BJ)": -0.14, "CCSD(T)": -0.09}], "agreement": {"margin": 0.05, "all methods": {"on_each_member's_sign": {"agree": 1, "disagree": 0, "too_close_to_tell": 2}, "on_each_pair's_order": {"agree": 2, "disagree": 1}}, "PBE0-D3(BJ) against ωB97M-V": {"on_each_member's_sign": {"agree": 1, "disagree": 0, "too_close_to_tell": 2}, "on_each_pair's_order": {"agree": 2, "disagree": 0, "too_close_to_tell": 1}, "mean_difference": 0.0633, "mean_absolute_difference_as_percent_of_the_mean_size": 39.6, "mean_absolute_difference_in_changes_between_members_as_percent_of_their_mean_size": 15.4}, "r²SCAN-D4 against ωB97M-V": {"on_each_member's_sign": {"agree": 3, "disagree": 0}, "on_each_pair's_order": {"agree": 2, "disagree": 1}, "mean_difference": 0.02, "mean_absolute_difference_as_percent_of_the_mean_size": 33.3, "mean_absolute_difference_in_changes_between_members_as_percent_of_their_mean_size": 33.3}, "B2GP-PLYP-D3(BJ) against ωB97M-V": {"on_each_member's_sign": {"agree": 3, "disagree": 0}, "on_each_pair's_order": {"agree": 3, "disagree": 0}, "mean_difference": -0.0767, "mean_absolute_difference_as_percent_of_the_mean_size": 47.9, "mean_absolute_difference_in_changes_between_members_as_percent_of_their_mean_size": 10.3}, "CCSD(T) against ωB97M-V": {"on_each_member's_sign": {"agree": 3, "disagree": 0}, "on_each_pair's_order": {"agree": 3, "disagree": 0}, "mean_difference": -0.0833, "mean_absolute_difference_as_percent_of_the_mean_size": 52.1, "mean_absolute_difference_in_changes_between_members_as_percent_of_their_mean_size": 46.2}}}, {"quantity": "the threshold at 0 K of dissociative ionisation, in eV", "methods_and_checks": ["A threshold is the least energy that an electron has to bring for the parts at rest, with no barrier or resonance calculated, and a negative one means that the step gives out energy. Single points in PySCF, in a triple-zeta basis with diffuse functions (quadruple zeta for CCSD(T)), on ωB97X-D3(BJ) structures, with a shared spin–orbit shift and, unless the value is vertical, zero-point energy. A member may never have been made. Each ion has the lowest form that any start reached. Other isomers weren't searched for, and may lie lower. The check that follows covers only the members that are marked as within it. On 16 measured thresholds of dissociative ionisation (of halomethanes, three hydrides and three carbonyls), ωB97M-V is off by a mean of 0.25 eV (2.1%), which passes the limit of 3% that was set beforehand, as do its trends."], "members": [{"member": "e⁻ + PCl → P⁺ + Cl + 2 e⁻", "ωB97M-V": 13.69, "PBE0-D3(BJ)": 13.99, "r²SCAN-D4": 14.12, "B2GP-PLYP-D3(BJ)": 13.62, "CCSD(T)": 13.68}, {"member": "e⁻ + POCl → PO⁺ + Cl + 2 e⁻", "ωB97M-V": 12.12, "PBE0-D3(BJ)": 12.4, "r²SCAN-D4": 12.45, "B2GP-PLYP-D3(BJ)": 12.04, "CCSD(T)": 12.05}, {"member": "e⁻ + PO2Cl → PO2⁺ + Cl + 2 e⁻", "ωB97M-V": 14.3, "PBE0-D3(BJ)": 14.4, "r²SCAN-D4": 14.31, "B2GP-PLYP-D3(BJ)": 14.1, "CCSD(T)": 14.12}], "agreement": {"margin": 0.05, "all methods": {"on_each_member's_sign": {"agree": 3, "disagree": 0}, "on_each_pair's_order": {"agree": 3, "disagree": 0}}, "PBE0-D3(BJ) against ωB97M-V": {"on_each_member's_sign": {"agree": 3, "disagree": 0}, "on_each_pair's_order": {"agree": 3, "disagree": 0}, "mean_difference": 0.227, "mean_absolute_difference_as_percent_of_the_mean_size": 1.7, "mean_absolute_difference_in_changes_between_members_as_percent_of_their_mean_size": 9.2}, "r²SCAN-D4 against ωB97M-V": {"on_each_member's_sign": {"agree": 3, "disagree": 0}, "on_each_pair's_order": {"agree": 3, "disagree": 0}, "mean_difference": 0.257, "mean_absolute_difference_as_percent_of_the_mean_size": 1.9, "mean_absolute_difference_in_changes_between_members_as_percent_of_their_mean_size": 19.3}, "B2GP-PLYP-D3(BJ) against ωB97M-V": {"on_each_member's_sign": {"agree": 3, "disagree": 0}, "on_each_pair's_order": {"agree": 3, "disagree": 0}, "mean_difference": -0.117, "mean_absolute_difference_as_percent_of_the_mean_size": 0.9, "mean_absolute_difference_in_changes_between_members_as_percent_of_their_mean_size": 6.0}, "CCSD(T) against ωB97M-V": {"on_each_member's_sign": {"agree": 3, "disagree": 0}, "on_each_pair's_order": {"agree": 3, "disagree": 0}, "mean_difference": -0.0867, "mean_absolute_difference_as_percent_of_the_mean_size": 0.6, "mean_absolute_difference_in_changes_between_members_as_percent_of_their_mean_size": 7.8}}}, {"quantity": "the threshold at 0 K of dissociative attachment, with the electron on what remains, in eV", "methods_and_checks": ["A threshold is the least energy that an electron has to bring for the parts at rest, with no barrier or resonance calculated, and a negative one means that the step gives out energy. Single points in PySCF, in a triple-zeta basis with diffuse functions (quadruple zeta for CCSD(T)), on ωB97X-D3(BJ) structures, with a shared spin–orbit shift and, unless the value is vertical, zero-point energy. A member may never have been made. Each ion has the lowest form that any start reached. Other isomers weren't searched for, and may lie lower. Thresholds of attachment aren't checked against measurements."], "members": [{"member": "e⁻ + PCl → P⁻ + Cl", "ωB97M-V": 2.65, "PBE0-D3(BJ)": 2.71, "r²SCAN-D4": 2.74, "B2GP-PLYP-D3(BJ)": 2.61, "CCSD(T)": 2.51}, {"member": "e⁻ + POCl → PO⁻ + Cl", "ωB97M-V": 2.78, "PBE0-D3(BJ)": 2.55, "r²SCAN-D4": 2.53, "B2GP-PLYP-D3(BJ)": 2.6, "CCSD(T)": 2.63}, {"member": "e⁻ + PO2Cl → PO2⁻ + Cl", "ωB97M-V": 0.07, "PBE0-D3(BJ)": 0.25, "r²SCAN-D4": 0.33, "B2GP-PLYP-D3(BJ)": 0.06, "CCSD(T)": 0.03}], "agreement": {"margin": 0.05, "all methods": {"on_each_member's_sign": {"agree": 2, "disagree": 0, "too_close_to_tell": 1}, "on_each_pair's_order": {"agree": 2, "disagree": 1}}, "PBE0-D3(BJ) against ωB97M-V": {"on_each_member's_sign": {"agree": 3, "disagree": 0}, "on_each_pair's_order": {"agree": 2, "disagree": 1}, "mean_difference": 0.00333, "mean_absolute_difference_as_percent_of_the_mean_size": 8.5, "mean_absolute_difference_in_changes_between_members_as_percent_of_their_mean_size": 15.1}, "r²SCAN-D4 against ωB97M-V": {"on_each_member's_sign": {"agree": 3, "disagree": 0}, "on_each_pair's_order": {"agree": 2, "disagree": 1}, "mean_difference": 0.0333, "mean_absolute_difference_as_percent_of_the_mean_size": 10.9, "mean_absolute_difference_in_changes_between_members_as_percent_of_their_mean_size": 18.8}, "B2GP-PLYP-D3(BJ) against ωB97M-V": {"on_each_member's_sign": {"agree": 3, "disagree": 0}, "on_each_pair's_order": {"agree": 2, "disagree": 0, "too_close_to_tell": 1}, "mean_difference": -0.0767, "mean_absolute_difference_as_percent_of_the_mean_size": 4.2, "mean_absolute_difference_in_changes_between_members_as_percent_of_their_mean_size": 6.3}, "CCSD(T) against ωB97M-V": {"on_each_member's_sign": {"agree": 2, "disagree": 0, "too_close_to_tell": 1}, "on_each_pair's_order": {"agree": 3, "disagree": 0}, "mean_difference": -0.11, "mean_absolute_difference_as_percent_of_the_mean_size": 6.0, "mean_absolute_difference_in_changes_between_members_as_percent_of_their_mean_size": 4.1}}}]}